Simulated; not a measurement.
{"formula": "ScHf4P5", "space_group": "R-3m", "property": "electric field gradients and quadrupole couplings", "method": {"name": "r²SCAN", "program": "dft", "known_error": "In our tests on 74 crystals, 83 quadrupole couplings of various elements lay typically 10% from the measured ones, and within 25% four times in five, though small ones can be far off."}, "notes": ["The gradients are for atoms at rest. Vzz is the tensor's principal value of largest size. A coupling is the size of eQVzz/h, for the isotope's tabulated quadrupole moment Q (Stone, IAEA, INDC(NDS)-0833, 2021). A site's number counts its element's sites in the structure's order.", "Spin–orbit coupling is left out, which can move the gradients at and beside Hf. In our tests it moved some heavy elements' by next to nothing, and Bi's in Bi₂Se₃ by over half."], "caution": "Some of these results are doubtful; see the notes after them.", "values": {"sites": {"Sc": {"Vzz_1e21_V_per_m2": 0.4, "asymmetry": 0.0, "Vzz_axis": "along c", "isotope": "45Sc", "quadrupole_coupling_size_MHz": 2.13, "highest_NQR_line_MHz": 0.457}, "Hf1": {"Vzz_1e21_V_per_m2": 0.37, "asymmetry": 0.0, "isotope": "177Hf", "quadrupole_coupling_size_MHz": 30.5, "highest_NQR_line_MHz": 6.54}, "Hf2": {"Vzz_1e21_V_per_m2": -1.93, "asymmetry": 0.0, "isotope": "177Hf", "quadrupole_coupling_size_MHz": 157, "highest_NQR_line_MHz": 33.7}, "P1": {"Vzz_1e21_V_per_m2": -0.03}, "P2": {"Vzz_1e21_V_per_m2": -0.06, "asymmetry": 0.0}, "P3": {"Vzz_1e21_V_per_m2": -0.07, "asymmetry": 0.0}}}, "structure": {"cell": {"a": 3.706, "c": 45.366}, "sites": [["Sc", "3a", 0, 0, 0], ["Hf", "6c", 0, 0, 0.2007], ["Hf", "6c", 0, 0, 0.4011], ["P", "3b", 0, 0, 0.5], ["P", "6c", 0, 0, 0.1004], ["P", "6c", 0, 0, 0.2993]], "relaxed_in": "r²SCAN", "starting_structure": "a calculated one from the Alexandria database"}, "ground_state": {"method": "r²SCAN", "program": "dft", "energy_above_hull_meV_per_atom": 47, "magnetic_order": "none"}, "notes_on_the_results": {"notes": ["At Hf1, Hf2, P1, P2 and P3, a coarser mesh of k-points may change the gradient by up to a quarter, or by 0.04 × 10²¹ V/m² where it is small.", "At P1 the asymmetry comes out as 0.00. Only Vzz is given as a value, and it shows only that the gradient is near zero, since in a metal so small a one may be mostly the k-mesh's noise."]}, "run_times": {"this_property": ["r²SCAN single point with electric field gradients, 2 runs (10 atoms): 12 s (1,323 k-points) and 21 s (2,450 k-points) on 16 vCPUs (AMD EPYC)."]}}